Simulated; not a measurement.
{"step": "Mo(acac)3* → Mo(CH3C(O)CC(CH3)O)(acac)2* + H*", "covered_by": "Al*, 25 in the cell, or 14.3 a nm²", "abbreviations": {"acac": "acetylacetonate, C5H7O2"}, "face": "Mo(110)", "about": "Part of a network of reactions for the thermal atomic layer deposition of Mo on itself. The slab was cut from the crystal at rev-vdW-DF2's lattice (a = 3.149 Å), and is 6.7 Å thick, with its lowest 50% of atoms held. In rev-vdW-DF2's tests of this slab with Cl, CO and an adatom, a finer k-mesh than the energies' moved an energy of adsorption by up to 0.03 eV (1.5%), a wider cell (where the site was the same) by 0.02 eV (0.8%), and more held layers by 0.02 eV (0.9%), where the percentages are of those energies' mean size. ", "method": "Plane-wave PAW DFT in our DFT code. rev-vdW-DF2 made the structures and vibrations, from starts that learned potentials proposed, and r²SCAN+rVV10, optB88-vdW and RPBE are single points on those structures. optB88-vdW is close kin to rev-vdW-DF2, so their agreement shows little. RPBE has no dispersion, so it binds large fragments too weakly, to the slab and to each other. A star marks what is adsorbed. Energies are electronic, with no zero-point energy unless they say so. PET-MAD ran with D3 dispersion. The slab is Mo100, with its lowest 50 atoms held, in a cell of 1.75 nm² by 32.5 Å, with a dipole correction. Its k-mesh is 2×2 shifted for structures and 3×3 for energies, which are extrapolated from a Gaussian smearing of 0.2 eV. Each energy had a search for lower electronic states. rev-vdW-DF2's also tested for a magnet, and the other methods have spin only where it found one. In a bond or a structure the slab's atoms are marked (s) and the layer's (l), and z is from the slab's highest atom under the layer alone. Atoms count as bonded within 1.22 times the sum of their covalent radii plus 0.1 Å, and hollows of different stacking aren't told apart. Wavenumbers are with the slab held still, so by the reduced mass the stretch of a bond to one of its atoms is too low, by up to about half where that atom is much the lighter. The layer is held still too, so the stretch of a heavy atom's bond to one of its light atoms can be several times too low. The layer serves as the surface. Its atoms stay near their places in the lowest arrangement found in which all touch the slab, and none of the slab's moves by over about 1.8 Å. Each energy is taken against that layer alone. Whatever the equation names is added to the whole layer. Whether such a layer would form, or last at a process's temperature, isn't tested here. Each reactant and product is at its lowest found, in a cell of its own with the whole layer. But Mo(acac)3* was sought by landing the free molecule, so a lower form may lie behind a barrier. A path may pass through such a form, and the values still count from the given one.", "the_layer_alone_in_rev-vdW-DF2": {"copies_by_their_bonds": {"Al to 3 Mo": 25}, "contacts_of_bonding_length_between_copies": {"Al–Al": 75}}, "search": "The learned potential PET-MAD began 18 scans and 40 guesses with the bonds half made, and refined the lowest. DFT tried 2 of its lowest paths, and a lower one may exist. Moves between sites are taken to be faster than the step.", "known_errors": ["Against 15 barriers of small molecules on Ru, Rh, Ir and NiAl, derived from measurements (three are those of functionals that match molecular beams, one of them RPBE), the mean absolute error was 0.41 eV (46% of the mean size) in rev-vdW-DF2, 0.50 (55%) in r²SCAN+rVV10, 0.35 (39%) in optB88-vdW and 0.16 (18%) in RPBE. On average rev-vdW-DF2 put the 7 from the gas 0.56 eV (77%) too low, the 5 splittings on the surface 0.29 eV (31%) too low and the 3 recombinations 0.28 eV (22%) too high. In rev-vdW-DF2, 29 differences between them of over 0.2 eV (0.87 on average) were 58% off, and 86% had the right sign. So rev-vdW-DF2 missed our pass mark (0.2 eV and 25%, with differences under 50% off and 85% right in sign). RPBE met it. Trends between faces are barely tested. No measured case had a halogen, a precursor or a large ligand, or was on Mo or a silicide.", "In all 26 whole reactions that were checked against tabulated enthalpies (of metal halides, carbonyls and RuO₄), all four methods put the way from the gaseous precursor to the film too far uphill, by a mean 1.6 to 1.9 eV a molecule (47% to 57% of the mean size). Their spread doesn't show this error, and how it's shared among the steps is unknown.", "That check is of clean faces. Among spectators only two values were checked, water's binding among O on Ru and CO's barrier to burning among O on Rh (with 0.44 of a layer, against the measured 0.5), and the mean absolute error was 0.18 eV (20% of the mean size) in rev-vdW-DF2, 0.33 (37%) in r²SCAN+rVV10, 0.18 (21%) in optB88-vdW and 0.27 (30%) in RPBE. These are too few for a pass.", "A lower arrangement may exist. A fragment that is no step's reactant has seldom had such a start.", "Of 161 random states and tops on covered faces, a search twice as long from another seed found one lower by over 0.1 eV for 29 (18%), by 1.12 eV at most, and only a higher one for 25. It found one for 1 of the 2 that had none.", "In 14 random cases with no spin in the narrower cells, VASP's r²SCAN+rVV10 gave the saddles' heights over their two ends within 0.008 eV of this program's on average (1.0% of their mean size), and 0.04 eV at worst."], "outcome": "The top is a saddle that was converged on DFT's forces, with a negative curvature along its mode. DFT relaxations from its two sides gave the structures before and after it. Those could stop at 0.05 eV/Å, so either may be a shelf and no true minimum.", "top_above_the_reactants_eV": {"covered": {"rev-vdW-DF2": 0.97, "r²SCAN+rVV10": 1.17, "optB88-vdW": 0.99, "RPBE": 1.08, "range": "0.20 eV, 19% of their mean size (0.20 eV without RPBE)"}, "clean": {"rev-vdW-DF2": 0.64, "r²SCAN+rVV10": 0.88, "optB88-vdW": 0.65, "RPBE": 0.63}}, "top_above_the_free_molecule_eV": {"covered": {"rev-vdW-DF2": -0.95, "r²SCAN+rVV10": -1.14, "optB88-vdW": -1.16, "RPBE": 1.72, "range": "2.88 eV, 232% of their mean size (0.21 eV without RPBE)", "signs": "differ, but only by RPBE's"}, "clean": {"rev-vdW-DF2": -6.19, "r²SCAN+rVV10": -6.41, "optB88-vdW": -5.86, "RPBE": -1.36}}, "rise_of_the_top_from_the_clean_face_eV": {"rev-vdW-DF2": 5.24, "r²SCAN+rVV10": 5.27, "optB88-vdW": 4.7, "RPBE": 3.08, "range": "2.19 eV, 48% of their mean size (0.57 eV without RPBE)", "signs": "agree"}, "rates": {"about": "By transition-state theory, at kT/h over the highest in free energy of the top and the two sides, with no tunnelling, diffusion or count of equivalent paths. Where two fragments meet, a constant is per site, and is to be multiplied by both coverages. The adsorbate's atoms vibrate harmonically on a rigid slab, with imaginary modes and those under 50 cm⁻¹ raised to that, which understates the entropy of what is loosely bound. They leave out the layer's own vibrations and the entropy of its arrangements. The products apart have no energy here, so no rise to them is counted.", "°C": [200, 300, 400], "forward": {"rev-vdW-DF2_zero_point_change_to_the_top_eV": -0.21, "rev-vdW-DF2_prefactor_over_the_top_at_300_°C_per_s": "1.1e+13", "log10_rate_constant_per_s": {"rev-vdW-DF2": [4.9, 6.4, 7.5], "r²SCAN+rVV10": [2.8, 4.7, 6.0], "optB88-vdW": [4.7, 6.3, 7.3], "RPBE": [3.7, 5.5, 6.7], "range": [2.1, 1.7, 1.5], "range_without_RPBE": [2.1, 1.7, 1.5]}}, "from_the_gas": {"about": "Of an ideal gas that is trapped at every collision, and then either leaves or takes this step, on 15 sites a nm².", "collisions_per_site_and_s_at_10_Pa": [4100.0, 3700.0, 3400.0], "log10_chance_per_collision": {"rev-vdW-DF2": [0.0, 0.0, -0.1], "r²SCAN+rVV10": [0.0, 0.0, 0.0], "optB88-vdW": [0.0, 0.0, 0.0], "RPBE": [-24.5, -21.5, -19.4], "range": [24.5, 21.5, 19.4], "range_without_RPBE": [0.0, 0.0, 0.1]}}}, "in_rev-vdW-DF2": {"apart": {"Mo(acac)3*": "C to 1 Al (×2); O to 1 Al"}, "along_the_path": {"before": {"eV_against_the_top_on_the_structures_mesh": -0.96, "parting_C8–H9_Å": 1.11, "bonded": "C to 1 Al (×2); O to 1 Al"}, "top": {"eV_against_the_top_on_the_structures_mesh": 0.0, "parting_C8–H9_Å": 1.71, "bonded": "C to 1 Al (×2); H to 1 Al; O to 1 Al"}, "after": {"eV_against_the_top_on_the_structures_mesh": -0.78, "parting_C8–H9_Å": 2.88, "bonded": "C to 2 Al; H to 2 Al; C to 1 Al; O to 1 Al"}}, "at_the_top": {"bonds_to_the_slab_Å": {"C8–Al(l)": [2.0], "H9–Al(l)": [1.81], "C10–Al(l)": [2.06], "O15–Al(l)": [1.84]}, "own_bonds_Å": {"C2–C6": 1.5, "Mo1–O7": 2.01, "C6–O7": 1.32, "C6–C8": 1.39, "C8–C10": 1.5, "C10–C11": 1.53, "Mo1–O15": 2.14, "C10–O15": 1.52, "C16–C20": 1.5, "Mo1–O21": 2.03, "C20–O21": 1.29, "C20–C22": 1.4, "C22–C24": 1.4, "C24–C25": 1.5, "Mo1–O29": 2.05, "C24–O29": 1.29, "C30–C34": 1.5, "Mo1–O35": 2.05, "C34–O35": 1.29, "C34–C36": 1.4, "C36–C38": 1.4, "C38–C39": 1.5, "Mo1–O43": 2.03, "C38–O43": 1.29}, "bader_charge_e": -2.23, "bader_charges_e": {"Mo1": 2.16, "C2": 0.01, "C6": 0.62, "O7": -1.11, "C8": -0.62, "C10": -0.24, "C11": 0.01, "O15": -1.25, "C16": 0.02, "C20": 0.72, "O21": -1.13, "C22": -0.05, "C24": 0.72, "C25": 0.01, "O29": -1.15, "C30": 0.01, "C34": 0.72, "O35": -1.14, "C36": -0.05, "C38": 0.72, "C39": 0.02, "O43": -1.12}, "work_function_eV": {"the_layer_alone": 4.58, "with_it": 3.72}, "moment_of_the_cell_μB": 2.29, "wavenumbers_cm-1": "962i 27 38 45 51 54 61 69 81 86 89 98 99 103 114 143 149 157 167 170 182 188 192 205 213 219 241 246 254 255 273 281 299 307 312 318 379 406 411 424 432 439 456 513 528 529 550 570 575 580 624 634 640 647 652 683 707 767 776 848 922 926 930 934 939 945 979 992 996 998 1002 1003 1006 1006 1011 1012 1013 1070 1113 1172 1182 1230 1262 1268 1335 1339 1342 1343 1346 1350 1351 1357 1380 1399 1405 1407 1412 1413 1414 1420 1421 1428 1430 1435 1439 1484 1486 1509 1516 2905 2913 2920 2929 2930 2952 2954 2981 2981 2985 2996 3004 3015 3019 3033 3037 3046 3052 3107 3110", "structure_Å": "Mo1 0.00 0.00 5.97; C2 -2.94 -3.01 5.70; H3 -2.93 -3.30 6.76; H4 -3.71 -2.23 5.58; H5 -3.22 -3.87 5.09; C6 -1.59 -2.47 5.32; O7 -1.01 -1.72 6.24; C8 -0.96 -2.71 4.10; H9 -0.90 -4.36 3.64; C10 0.47 -2.28 3.97; C11 1.40 -2.91 5.02; H12 1.43 -4.00 4.82; H13 1.07 -2.76 6.05; H14 2.43 -2.53 4.92; O15 0.47 -0.76 4.03; C16 4.29 -0.35 6.62; H17 4.53 -0.94 5.73; H18 4.21 -1.04 7.47; H19 5.12 0.35 6.80; C20 2.99 0.36 6.40; O21 1.94 -0.39 6.40; C22 2.95 1.75 6.21; H23 3.89 2.30 6.29; C24 1.78 2.48 5.92; C25 1.80 3.97 5.92; H26 1.11 4.36 5.16; H27 1.43 4.33 6.90; H28 2.80 4.38 5.76; O29 0.64 1.93 5.68; C30 -4.01 1.71 5.79; H31 -4.46 0.90 5.20; H32 -4.72 2.06 6.55; H33 -3.82 2.53 5.07; C34 -2.71 1.26 6.38; O35 -1.86 0.76 5.55; C36 -2.50 1.40 7.76; H37 -3.31 1.84 8.34; C38 -1.34 1.02 8.46; C39 -1.24 1.23 9.95; H40 -1.08 0.26 10.44; H41 -0.37 1.85 10.17; H42 -2.14 1.69 10.36; O43 -0.30 0.49 7.92; Al(l) -1.64 -2.85 2.22; Al(l) -0.55 -5.47 2.25; Al(l) 1.21 -2.86 2.13; Al(l) 0.47 -0.19 2.28"}}, "notes": ["Mo(acac)3* is bound differently on the clean face (Mo to 4 Mo; H to 1 Mo (×3); C to 2 Mo; O to 1 Mo (×5); C to 1 Mo (×5); C to 3 Mo (×2)), so the two faces' values are of unlike states.", "Mo(acac)3* is taken as it lands from the gas, with no full bond from its Mo to the slab. A form with one may be much lower, and may be the one in which it lands on another face.", "The two faces' tops are bound in unlike ways, so their difference includes a change of path.", "In RPBE the reactant lies above the free molecule at this structure, so barriers and rates from that state mean little there."], "run_times": ["a search for a fragment's layers with the learned potential PET-MAD (129 atoms): 884 s on 16 vCPUs (AMD EPYC).", "anneals by molecular dynamics, and relaxations with a learned potential, and not DFT (125 atoms): 42 s on one shared H100.", "relaxations with a learned potential, and not DFT (125 atoms): 1 s on one shared H100.", "rev-vdW-DF2 relaxation of a slab in our DFT code (125 atoms): 83 s on 16 vCPUs (AMD EPYC).", "rev-vdW-DF2 single point on a slab in our DFT code, with a search for lower electronic states, 2 runs (125 atoms): 103 to 883 s each on 16 vCPUs (Intel Xeon).", "a search for a fragment's poses with the learned potential PET-MAD (168 atoms): 1,853 s on 16 vCPUs (Intel Xeon).", "a search for a step's saddles with the learned potential PET-MAD (168 atoms): 4,531 s on 16 vCPUs (AMD EPYC).", "a run of our DFT code that needed more memory, 2 runs (125 to 168 atoms): 541 to 4,740 s each on 16 vCPUs (Intel Xeon).", "rev-vdW-DF2 search for a saddle and its ends in our DFT code, with the learned potential PET-MAD choosing the steps (168 atoms): 6,991 s on 32 vCPUs (Intel Xeon).", "rev-vdW-DF2 single point on a slab in our DFT code, with a search for lower electronic states, 2 runs (125 to 168 atoms): 602 to 764 s each on 32 vCPUs (AMD EPYC, Intel Xeon).", "r²SCAN+rVV10 single point on a slab in our DFT code, with a search for lower electronic states (125 atoms): 1,083 s on 16 vCPUs (Intel Xeon).", "optB88-vdW single point on a slab in our DFT code, with a search for lower electronic states (125 atoms): 191 s on 16 vCPUs (Intel Xeon).", "RPBE single point on a slab in our DFT code, with a search for lower electronic states (125 atoms): 181 s on 16 vCPUs (AMD EPYC).", "r²SCAN+rVV10 single point on a slab in our DFT code, with a search for lower electronic states (168 atoms): 2,010 s on 32 vCPUs (Intel Xeon).", "optB88-vdW single point on a slab in our DFT code, with a search for lower electronic states (168 atoms): 576 s on 32 vCPUs (Intel Xeon).", "RPBE single point on a slab in our DFT code, with a search for lower electronic states (168 atoms): 504 s on 32 vCPUs (Intel Xeon).", "rev-vdW-DF2 force constants of an adsorbate by finite differences in our DFT code, 8 runs (168 atoms): 2,741 to 12,381 s each on 16 vCPUs (AMD EPYC, Intel Xeon)."]}